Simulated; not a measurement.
{"material": "amorphous SiO₂/largely crystalline HfO₂ with an oxide layer of Th, at 3.6×10¹⁴ cations/cm²", "family": "thinner and thicker dipole layers between amorphous silica and largely crystalline hafnia", "design": {"dopant": "Th", "codopant": null, "share": 50, "cations": 4}, "added_cations_1e14_per_cm2": {"Th": 3.63}, "method": "Learned potentials made this structure. NEP89 quenched the two films, and PET-MAD relaxed them, and then, with every mass set to 25 u, melted the middle of the stack at 5000 K, held it at 3200 K for 4.5 ps, cooled it to 1400 K in 9 ps and then to 100 K, and relaxed it. r²SCAN at 500 eV (PAW, Γ point, dipole correction) then relaxed it for up to 12 steps, towards 0.12 eV/Å. Atoms tagged 0 stayed where the potentials put them, and those tagged 2 moved as one body. The undoped stacks' and crystalline oxides' values were calculated beforehand in the DFT code, with the same PAW files. A threshold shift is the vacuum step of a blank, which is the same stack with a layer of HfO₂, less this stack's. The blank's layer has as many cations as this one. What HSE06 adds to the blank is taken from a blank with eight. No cell was tested for whether bonds still join the silica to the hafnia.", "check_against_measurements": "At this dose the method failed its check. With La, Al and Y, mean shifts from the blank were 0.165 V off, where predicting no shift gives 0.166, though the three came out in the measured order. From the stack with no layer, which wasn't the check's zero, they were 0.05 V off. The measured values were interpolated or scaled from other doses, and the other elements and quantities are unchecked at this one. No measured shift was compared for Th.", "limits": "There is no silicon channel, gate metal or fixed charge, and the layer was put at the interface by hand. The potentials have no explicit long-range electrostatics. PET-MAD's energies favour large dipoles more than r²SCAN's do, so it probably exaggerates differences between layers. The slab's free faces can set its gap. The melt's height is fixed by an assumed volume for each oxide, which the added thickness mostly repeats.", "note": "This is one small glass. Its step scatters from glass to glass by 0.6 to 1.2 V, depending on the layer, so only the mean of many is a prediction. A state's shares are as the DFT code divides it among the atoms, and another division would give other shares.", "zero_of_the_shifts": "The blank only adds HfO₂ to HfO₂, which should shift nothing, yet its vacuum step lies 0.21 ± 0.05 V from that of the stack with no layer, for an unknown cause. So the zero of these shifts is unsure by about that much, and those from the blank were mostly more negative than the measured ones.", "threshold_shift_of_all_cells_V": {"mean": -0.391, "standard_error": 0.071, "cells": 128, "mean_from_the_stack_with_no_layer": -0.178}, "r2SCAN": {"vacuum_step_hafnia_less_silica_eV": -0.987, "slab_gap_eV": 4.255, "highest_filled_state_shares": {"Si": 0.0, "O": 0.96, "Hf": 0.04, "Th": 0.0}, "lowest_empty_state_shares": {"Si": 0.0, "O": 0.38, "Hf": 0.61, "Th": 0.0}, "threshold_shift_V": -0.165, "largest_force_left_eV_per_angstrom": 0.059, "dopants": {"Th": {"effective_coordination_number": 6.14, "oxygen_bond_angstrom": 2.374, "share_of_its_oxygens_on_Si": 0.38, "share_of_its_oxygens_on_Hf": 0.71}}, "Si_O_Si_bridges": 43, "oxygens_on_one_Si": 10, "O_O_bonds": 0}, "structure_from_the_learned_potentials": {"cell_angstrom": [10.5, 10.5, 28.0], "elements": "Si O O O O Si O Si O O O O O O O O Si O O O O Si Si O Si Si Si Si O O O O O O O O O Si O O O Si Si O O O Si O Si Si Si Si O O Si O O O O O O O Si Si O O Si Si O Si O O Hf O O O Hf O O Hf O Hf Hf Hf O O O Hf Hf Hf O O O O O O O O O O O Hf O Hf Hf O O O Hf Hf O Hf O Hf O O O O O Hf Hf O O O O O Hf O O O O Hf Hf O Hf O O O O O O O Hf Hf Th O O O O O O O Th Th O Th", "tags": "111110011001101000000000011101110111111111001001100110110110101100000001212111111121211212121212122122221121111111212222212221112212211122221222111111111111", "positions_angstrom": [[1.88, 9.668, 11.36], [6.165, 3.919, 11.294], [8.675, 8.356, 12.928], [2.253, 0.488, 12.24], [4.266, 10.437, 10.592], [8.188, 0.898, 6.836], [1.486, 5.811, 5.187], [5.285, 10.497, 11.944], [2.716, 5.782, 12.033], [5.612, 6.841, 7.183], [10.018, 4.666, 8.446], [8.289, 2.438, 10.614], [0.265, 5.624, 13.318], [2.063, 1.444, 7.807], [8.85, 9.156, 10.338], [3.98, 1.221, 5.858], [5.26, 0.381, 6.429], [0.76, 6.857, 7.502], [5.217, 0.581, 8.029], [10.128, 4.132, 5.94], [8.543, 2.496, 7.162], [6.962, 6.324, 7.982], [1.515, 7.2, 6.096], [6.756, 0.891, 6.024], [4.861, 9.972, 9.137], [3.687, 7.105, 12.09], [9.887, 2.598, 10.707], [8.156, 1.921, 14.341], [9.312, 0.175, 5.861], [4.794, 0.512, 13.441], [5.142, 6.482, 11.478], [4.014, 4.622, 10.044], [3.102, 7.544, 6.31], [2.917, 8.382, 11.452], [5.909, 9.048, 12.279], [0.468, 9.056, 11.922], [6.28, 9.362, 9.648], [2.586, 4.675, 10.819], [1.634, 10.222, 9.865], [0.013, 1.821, 9.386], [6.447, 5.576, 9.326], [7.004, 2.568, 11.588], [1.259, 4.335, 5.9], [4.125, 8.691, 8.444], [1.596, 5.451, 9.791], [7.865, 5.227, 7.116], [2.407, 1.551, 6.176], [9.74, 6.801, 11.104], [9.73, 5.464, 12.029], [0.943, 5.465, 8.323], [9.067, 4.085, 7.195], [7.773, 9.159, 9.132], [6.238, 1.187, 11.383], [0.387, 9.993, 7.726], [9.545, 8.359, 11.557], [0.599, 5.989, 18.605], [1.448, 0.438, 5.48], [9.254, 3.007, 14.865], [0.688, 4.684, 15.673], [7.754, 7.709, 8.414], [0.075, 1.84, 11.962], [8.077, 10.421, 8.181], [5.465, 5.14, 10.518], [1.648, 2.001, 12.388], [0.643, 8.482, 5.543], [5.111, 9.277, 6.104], [0.287, 9.986, 6.102], [4.492, 8.036, 6.988], [2.027, 2.975, 5.443], [0.948, 0.635, 8.727], [1.867, 4.512, 7.403], [2.244, 3.184, 11.37], [8.464, 9.752, 21.275], [0.673, 3.326, 18.196], [4.584, 9.745, 22.761], [8.547, 2.798, 19.134], [3.91, 1.08, 18.17], [1.809, 0.915, 17.626], [3.207, 4.751, 16.938], [5.358, 0.347, 15.309], [9.03, 9.731, 19.212], [4.857, 4.085, 16.052], [0.63, 0.99, 22.372], [7.35, 2.092, 17.604], [7.349, 1.003, 20.992], [0.774, 9.228, 18.16], [9.388, 1.228, 17.175], [5.881, 0.998, 22.385], [10.415, 0.597, 18.728], [3.222, 6.236, 21.281], [5.932, 0.809, 17.932], [1.775, 9.738, 22.799], [8.492, 6.266, 19.084], [4.584, 6.239, 22.763], [6.344, 3.737, 17.449], [1.776, 6.235, 22.8], [0.896, 7.97, 15.374], [7.029, 6.251, 22.813], [1.779, 2.736, 22.799], [3.288, 6.235, 19.227], [4.634, 4.495, 20.798], [0.632, 7.988, 22.376], [4.63, 0.993, 20.8], [0.631, 4.488, 22.375], [9.384, 5.077, 14.788], [5.977, 7.444, 17.99], [4.587, 2.747, 22.754], [0.775, 0.026, 15.362], [1.98, 9.366, 16.53], [4.193, 7.863, 18.516], [6.574, 9.204, 15.096], [7.412, 6.5, 17.016], [3.878, 4.641, 14.435], [2.271, 4.572, 18.647], [9.877, 1.002, 20.788], [8.362, 6.836, 15.089], [9.881, 7.996, 20.792], [4.634, 7.987, 20.803], [9.834, 9.751, 22.746], [5.881, 4.498, 22.387], [8.467, 6.251, 21.281], [8.743, 4.877, 16.837], [7.352, 7.999, 20.995], [7.03, 2.749, 22.807], [7.027, 9.749, 22.804], [4.014, 7.386, 13.647], [9.594, 4.53, 18.624], [7.007, 1.719, 15.525], [2.103, 0.988, 20.984], [9.835, 6.246, 22.754], [3.062, 7.618, 16.846], [8.465, 2.752, 21.276], [3.22, 9.739, 21.282], [3.522, 9.732, 19.057], [9.934, 7.825, 18.727], [1.788, 2.468, 13.904], [9.879, 4.5, 20.792], [2.108, 7.986, 20.991], [7.352, 4.505, 20.997], [2.104, 4.487, 20.986], [3.262, 2.805, 19.101], [9.837, 2.748, 22.748], [5.883, 7.995, 22.39], [3.22, 2.739, 21.277], [0.873, 2.272, 15.868], [7.381, 2.655, 13.15], [6.058, 5.83, 15.626], [8.793, 8.063, 17.134], [8.819, 0.52, 14.06], [10.085, 4.182, 11.091], [3.871, 10.121, 16.408], [4.295, 2.113, 16.258], [6.488, 7.422, 13.659], [2.337, 6.065, 14.927], [8.359, 5.293, 12.904], [9.38, 9.112, 15.044]]}, "structure_after_r2SCAN": {"cell_angstrom": [10.5, 10.5, 28.0], "elements": "Si O O O O Si O Si O O O O O O O O Si O O O O Si Si O Si Si Si Si O O O O O O O O O Si O O O Si Si O O O Si O Si Si Si Si O O Si O O O O O O O Si Si O O Si Si O Si O O Hf O O O Hf O O Hf O Hf Hf Hf O O O Hf Hf Hf O O O O O O O O O O O Hf O Hf Hf O O O Hf Hf O Hf O Hf O O O O O Hf Hf O O O O O Hf O O O O Hf Hf O Hf O O O O O O O Hf Hf Th O O O O O O O Th Th O Th", "tags": "111110011001101000000000011101110111111111001001100110110110101100000001212111111121211212121212122122221121111111212222212221112212211122221222111111111111", "positions_angstrom": [[1.882, 9.653, 11.342], [6.156, 3.921, 11.298], [8.674, 8.338, 12.877], [2.263, 0.465, 12.226], [4.266, 10.466, 10.575], [8.188, 0.898, 6.836], [1.486, 5.811, 5.187], [5.308, 10.529, 11.909], [2.754, 5.763, 11.992], [5.612, 6.841, 7.183], [10.018, 4.666, 8.446], [8.314, 2.497, 10.59], [0.308, 5.695, 13.253], [2.063, 1.444, 7.807], [8.865, 9.174, 10.314], [3.98, 1.221, 5.858], [5.26, 0.381, 6.429], [0.76, 6.857, 7.502], [5.217, 0.581, 8.029], [10.128, 4.132, 5.94], [8.543, 2.496, 7.162], [6.962, 6.324, 7.982], [1.515, 7.2, 6.096], [6.756, 0.891, 6.024], [4.861, 9.972, 9.137], [3.7, 7.104, 12.029], [9.915, 2.612, 10.687], [8.219, 1.908, 14.287], [9.312, 0.175, 5.861], [4.84, 0.587, 13.39], [5.149, 6.489, 11.417], [4.032, 4.62, 9.983], [3.102, 7.544, 6.31], [2.916, 8.367, 11.381], [5.885, 9.064, 12.244], [0.476, 9.032, 11.92], [6.278, 9.352, 9.64], [2.612, 4.662, 10.777], [1.625, 10.213, 9.854], [0.017, 1.827, 9.361], [6.472, 5.556, 9.316], [7.022, 2.577, 11.557], [1.259, 4.335, 5.9], [4.125, 8.691, 8.444], [1.618, 5.468, 9.774], [7.865, 5.227, 7.116], [2.407, 1.551, 6.176], [9.737, 6.799, 11.033], [9.778, 5.474, 11.981], [0.943, 5.465, 8.323], [9.067, 4.085, 7.195], [7.771, 9.159, 9.127], [6.278, 1.188, 11.305], [0.387, 9.993, 7.726], [9.55, 8.348, 11.518], [0.672, 6.021, 18.55], [1.448, 0.438, 5.48], [9.306, 3.011, 14.794], [0.746, 4.673, 15.571], [7.754, 7.709, 8.414], [0.105, 1.837, 11.93], [8.077, 10.421, 8.181], [5.472, 5.129, 10.492], [1.685, 1.995, 12.338], [0.643, 8.482, 5.543], [5.111, 9.277, 6.104], [0.287, 9.986, 6.102], [4.492, 8.036, 6.988], [2.027, 2.975, 5.443], [0.948, 0.635, 8.727], [1.867, 4.512, 7.403], [2.282, 3.156, 11.295], [8.546, 9.777, 21.2], [0.751, 3.367, 18.111], [4.665, 9.77, 22.686], [8.638, 2.817, 19.064], [3.982, 1.116, 18.108], [1.872, 0.939, 17.577], [3.276, 4.789, 16.863], [5.424, 0.371, 15.251], [9.096, 9.759, 19.138], [4.924, 4.112, 15.987], [0.712, 1.016, 22.297], [7.433, 2.103, 17.544], [7.431, 1.028, 20.917], [0.846, 9.245, 18.106], [9.477, 1.249, 17.101], [5.963, 1.023, 22.311], [10.483, 0.624, 18.662], [3.303, 6.262, 21.206], [5.999, 0.85, 17.885], [1.856, 9.764, 22.725], [8.564, 6.296, 19.007], [4.666, 6.265, 22.688], [6.457, 3.754, 17.349], [1.858, 6.261, 22.725], [1.018, 7.97, 15.309], [7.111, 6.277, 22.739], [1.861, 2.762, 22.724], [3.382, 6.257, 19.154], [4.716, 4.521, 20.723], [0.714, 8.014, 22.302], [4.712, 1.018, 20.725], [0.713, 4.514, 22.301], [9.435, 5.081, 14.722], [6.075, 7.465, 17.944], [4.669, 2.773, 22.68], [0.868, 0.027, 15.308], [2.077, 9.381, 16.499], [4.295, 7.887, 18.472], [6.572, 9.212, 15.029], [7.506, 6.537, 16.952], [3.983, 4.649, 14.366], [2.351, 4.606, 18.582], [9.958, 1.028, 20.713], [8.423, 6.852, 15.02], [9.963, 8.022, 20.718], [4.716, 8.013, 20.728], [9.916, 9.777, 22.671], [5.962, 4.524, 22.313], [8.549, 6.277, 21.206], [8.823, 4.899, 16.766], [7.434, 8.025, 20.92], [7.112, 2.775, 22.733], [7.108, 9.775, 22.73], [4.013, 7.402, 13.582], [9.676, 4.559, 18.552], [7.09, 1.696, 15.483], [2.185, 1.014, 20.909], [9.917, 6.272, 22.679], [3.17, 7.652, 16.794], [8.547, 2.778, 21.202], [3.302, 9.764, 21.208], [3.593, 9.752, 18.974], [10.004, 7.854, 18.656], [1.853, 2.493, 13.836], [9.96, 4.525, 20.717], [2.189, 8.012, 20.916], [7.433, 4.53, 20.922], [2.185, 4.513, 20.911], [3.336, 2.841, 19.032], [9.919, 2.773, 22.673], [5.964, 8.021, 22.315], [3.301, 2.765, 21.203], [0.938, 2.284, 15.805], [7.398, 2.628, 13.118], [6.118, 5.885, 15.58], [8.893, 8.098, 17.046], [8.889, 0.512, 13.995], [10.164, 4.188, 11.062], [3.939, 10.17, 16.348], [4.348, 2.152, 16.213], [6.491, 7.433, 13.644], [2.407, 6.082, 14.893], [8.416, 5.249, 12.853], [9.534, 9.103, 14.948]]}, "run_times": ["melt and quench of 2 cells with the learned potential PET-MAD, 64 runs (156 atoms): 2,173 to 4,870 s each on 4 vCPUs (AMD EPYC, Intel Xeon).", "r²SCAN relaxation, 128 runs (156 atoms): 116 to 802 s each on 16 vCPUs (AMD EPYC, Intel Xeon).", "HSE06 single point, 4 runs (156 atoms): 356 to 681 s each on 16 vCPUs (AMD EPYC, Intel Xeon)."]}